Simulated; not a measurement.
{"title": "A matched pair for the selective deposition of Ru: Ru(C₆H₆)(chd), with Hacac as the inhibitor, on TiN(100) and on Si₃N₄", "precursor": "Ru(C₆H₆)(chd) [(benzene)(1,3-cyclohexadiene)ruthenium]", "inhibitor": "Hacac [acetylacetone (enol)]", "co-reactant": "H₂ [hydrogen]", "series": ["Selective deposition: each precursor, after Hacac [acetylacetone (enol)], on two surfaces. The first is bare TiN(100), and the second is amorphous Si₃N₄ with 4.3 NH₂ and 4.3 NH per nm²", "Selective deposition: Ru(C₆H₆)(chd) [(benzene)(1,3-cyclohexadiene)ruthenium], after each inhibitor, on two surfaces. The first is bare TiN(100), and the second is amorphous Si₃N₄ with 4.3 NH₂ and 4.3 NH per nm²"], "method": "Plane-wave PAW DFT, on periodic slabs. Learned potentials quenched any glass and proposed the poses and paths, and r²SCAN+rVV10 refined the lowest, so it gives the structures, bond lengths and charges. The other functionals' energies are single points on those structures, with hybrids only where the slab has a gap. A lower pose or path may exist, and only a few sorts of first reaction were searched. On a layer those were up to three sorts at what is left of the surface, and one attack on the inhibitor.", "known_errors": "Such calculations failed our test of whether they predict a measured selectivity. A kinetic rule, which we fixed beforehand, turned their energies into a call of growth on one surface, on the other, or with no selectivity. It was right for 22 of 50 published cases (44%), where always saying “no selectivity” is right for 25. Of the 25 selective cases it got 6 and had 3 backwards, and it called 9 of the other 25 selective. Where all the functionals agreed it was right for 19 of 38. On 24 further cases it got 11, as does that same guess. This tests the slabs, the energies and that rule together, and says nothing of any one energy's accuracy. The simpler comparisons of rates that are given here weren't tested themselves, and neither they nor the methods' agreement should be read as a forecast of whether or where a film grows. Each surface is one small, ideal patch, which is taken to stay as it is. A rate is that of the most reactive site that was found, however scarce, so a face with few such sites can seem as reactive as one with many. Steps, grain boundaries, dirt, later reactions, the precursor's decomposition in the gas and the growth of nuclei are left out, so a ratio of first steps' rates isn't a film's selectivity. This method's transition states missed our check against measurements: r²SCAN+rVV10 put 18 of 19, mostly of small molecules on silicon and metals, lower against the gas than experiments do, and was off by 0.38 eV on average (76% of their mean size, or 3.7 decades in a rate at 250 °C), and rev-vdW-DF2 by 0.30 eV (59%). A second check judged r²SCAN+rVV10's mean errors by pass marks that we fixed beforehand. Its measurements are mostly of small molecules, and its desorptions mostly of weakly bound ones, near 200 K. The 55 free-energy barriers to desorption from metals were 22% off, mostly too high, which passes, but is no better than guessing one value for all (rev-vdW-DF2 was 30% off, mostly too low, and misses). Without Au and Ag r²SCAN+rVV10's error is 32%, which would miss. The 31 on bare oxides and graphite were 18% off, which passes (rev-vdW-DF2 was 29% off, and misses). The 20 prefactors of desorption were 1.5 decades off, mostly too high, which only just passes, but is no better than guessing one value for all. The 16 free-energy barriers to a first reaction on metals were 26% off, mostly too low, which misses (rev-vdW-DF2 was 26% off, mostly too low, and misses). The 14 free-energy barriers to a layer's decomposition on metals were 51% off, mostly too high, which misses, and is no better than guessing one value for all (rev-vdW-DF2 was 50% off, and misses). The worst was four times too high, in a perfect layer that left its fragments no free site, and 3 more layers gave no value. The 10 chances that a precursor reacts at a collision were 4.2 decades off, too high in 8, which misses, and is no better than guessing one value for all (rev-vdW-DF2 was 4.0 decades off, too high in 8, and misses). About half of those references are our estimates from the dose that saturates a face, whereas the calculation is for its best site. The 12 chances that H₂ or CH₄ reacts at a collision with a metal were 1.6 decades off, too high in 12, which passes (rev-vdW-DF2 was 1.0 decades off, too high in 10, and passes). The 43 full layers' densities were 27% off, which misses. On metals the outcome was right for 42 of 43 molecules that react on heating, and 18 of 27 that leave whole, which misses. Another 5 of its slowest cases hadn't ended. No rate was checked for a precursor of Mo, Ru or Hf, on a native oxide, or for any precursor on a layer. The Si₃N₄ slab isn't in its lowest form. The values here count from the slab as it was prepared, unless they say otherwise.", "definitions": "Energies are electronic ones, in eV, with no zero-point term. A binding energy, a top and a reaction energy count from the surface and the molecule apart, and are negative where they lie lower. A reaction's top is its highest saddle, or what stands in for one, and its products may lie higher still. Its barrier is that top above the whole molecule's bound state, as it's given. No barrier was searched between that state and the gas or a path's start, so the desorption barrier is taken as the binding's size. A reaction's values are those of the site where its path was followed, and its product may lie lower at another. A table of the fastest reaction's rates takes each method's own fastest at each temperature. Where an earlier saddle is given, though, it does lie between the gas and the bound state, and the top is the highest after it. But on a layer each reaction's way in from the gas was followed too, and gives the top where it's the harder step. A layer's loss counts from the intact layer, with any co-reactant apart. It's that of one of the better-held molecules, so a weaker one may go sooner, and the last ones later. A method that has no value for it is given r²SCAN+rVV10's in the fates. Those and the uptakes are a freshly dosed layer's, before any co-reactant. A star marks what is bound to the surface, and ·H a molecule or ligand that has taken up a hydrogen.", "rates": {"about": "Rates are by transition-state theory, from each named method's energies on r²SCAN+rVV10's structures, with a value for each temperature. The spread is the range of the methods' logarithms. rev-vdW-DF2 and optB88-vdW are close kin, so their agreement shows little. Gases are ideal, with their translation, rigid rotation, symmetry number and spin. Calculated vibrations are r²SCAN+rVV10's harmonic ones, of the whole molecule and of the surface's light atoms that it engages. A small imaginary one counts as real, and any under 50 cm⁻¹ is raised to that. Estimated vibrations come from a rule of ours, which turns a gas's rigid motions into soft vibrations and is fitted to calculated ones, so their prefactors are only typical ones. On 919 calculated states, most of them outside that fit, it misses the free energy's thermal part by 12% on average (about 13-fold in a rate at 280 °C), and by far more with bulky ligands, so it's shifted to match a like calculated state where there is one. For a bulky precursor that is bonded or reacting on an insulator's layer, that shift instead comes from fits of ours to how tightly its structure is held, made on about 4,000 calculated states. With each face left out in turn, they miss those states' thermal part by 5% on average (about threefold in a rate at 250 °C). They're less sure in the most crowded states, and at a top that is no saddle. On a conductor's layer the same fits are used, and are less sure, since they were made on insulators. They're corrected there by half of their mean miss on the clean face, for that precursor or else for others. Every site is taken to cover 0.2 nm², to match the calculated one, to ignore its neighbours and to trap each molecule that strikes it while it's empty. Desorption follows from that by detailed balance. Where an earlier saddle lies between the gas and the bound molecule, desorption has to cross that too. “At once” marks a constant over kT/h, about 10¹³ s⁻¹, where this theory fails and no spread is given. A reaction's rate is how fast an unreacted site is converted for good, if that were its only reaction. A product can fall back until its by-product leaves, or until a further step uses it up, which is assumed to take a second. Only the time that a site spends unreacted is counted, so a rate can exceed that step's. A layer's group that leaves as a molecule counts as lost only once it's in the gas. An H atom that splits off an arriving molecule on a metal is assumed not to return. The rate includes the wait for a molecule, so it can't exceed the collisions, and methods that all reach that limit may still differ on the barrier. Tunnelling, other conformers and a weakly bound molecule's free gliding are left out, so the spread isn't the whole error. These are single steps on an ideal face, and not rates of growth.", "celsius": [150, 250, 350], "pressures_Pa": {"precursor": 10, "inhibitor": 100, "co-reactant": 100}}, "surfaces": {"TiN(100)": {"is": "bare TiN(100)", "work_function_eV": {"r²SCAN+rVV10": 2.79}}, "Si₃N₄": {"is": "amorphous Si₃N₄ with 4.3 NH₂ and 4.3 NH per nm²", "note": "This is one patch of 1.2 nm² of one glass, whose sites differ from each other and from other patches'. Its top has tetrahedra that share an edge, which may be unusually reactive.", "slab's_band_edges_from_the_vacuum_eV": {"r²SCAN+rVV10": {"highest_filled": -4.53, "lowest_empty": -0.76}, "HSE06-D3(BJ)": {"highest_filled": -5.15, "lowest_empty": -0.75}}}}, "precursor_on_the_clean_surfaces": {"TiN(100)": {"cell": "1.16 nm², 104 atoms before the gas, 3×3 k-points and 510 eV", "doubts": ["Some of these results are doubtful; see the notes after them."], "whole_molecule": {"held_by": "1 bond between its Ru and the face's N, 1 bond between its H and the face's Ti and 2 bonds between its C and the face's Ti", "shortest_distances_Å": {"its Ru to the face's N": 2.07, "its H to the face's Ti": 1.95, "its C to the face's Ti": 2.53}, "its_most_stretched_bond": "Ru–C, by 78%", "bader_charge_of_the_bound_molecule_e": -0.66, "binding_energy_eV": {"rev-vdW-DF2": -0.9, "optB88-vdW": -1.15}, "vibrations": "calculated"}, "fastest_reaction_by_r²SCAN+rVV10_at_250_C": {"equation": "Ru(C₆H₆)(chd) → Ru(chd)* + C₆H₆*, and then C₆H₆ leaves to the gas", "doubts": ["Some of these results are doubtful; see the notes after them."], "sort": "scission of its Ru–C₆H₆ bond", "lengths_at_its_top_Å": {"Ru–C, parting": 2.79}, "reaction_energy_with_the_by_product_in_the_gas_eV": {"r²SCAN+rVV10": -0.97, "rev-vdW-DF2": -0.82, "optB88-vdW": -1.03, "spread": "0.21 eV (22%)"}, "desorption_barrier_of_the_by_product_eV": {"r²SCAN+rVV10": 0.9, "rev-vdW-DF2": 0.73, "optB88-vdW": 0.89, "spread": "0.17 eV (19%)"}, "vibrations": "calculated", "log10_prefactor_per_second_at_250_C": 13.7, "notes_on_the_results": {"doubts": ["Its path starts from a form in which a ring has slipped on its metal. The one way there that DFT traced has a saddle above the rest of its path, at about +0.16 eV in r²SCAN+rVV10. The bound molecule lies behind that too, so it counts in the rate from the gas, but not in the barrier from there. Another way might be lower.", "Its by-product was taken away and the rest relaxed. A short scan of any bond that held it met nothing harder than the reaction itself, but no saddle was searched for, so the rate is an upper limit."]}}, "notes_on_the_results": {"doubts": ["The bound molecule has a bond far longer than in the gas (Ru–C, by 78%), so it's only loosely called whole. Its binding, and the barriers that count from it, are those of a molecule that has already opened or partly come apart."]}}, "Si₃N₄": {"cell": "1.16 nm², 105 atoms before the gas, 1×1 k-points and 510 eV", "whole_molecule": {"held_by": "no bond or hydrogen bond, going by distances", "shortest_distances_Å": {"its Ru to the face's H": 2.95}, "bader_charge_of_the_bound_molecule_e": -0.02, "binding_energy_eV": {"r²SCAN+rVV10": -0.91, "rev-vdW-DF2": -0.79, "optB88-vdW": -1.04, "HSE06-D3(BJ)": -1.03, "ωB97M-V": -1.05, "spread": "0.26 eV (29%)"}, "vibrations": "calculated", "desorption": {"log10_prefactor_per_second_at_250_C": 18.0, "log10_rate_constant_per_second": {"r²SCAN+rVV10": [8.4, 10.3, 11.5], "rev-vdW-DF2": [9.8, 11.4, 12.5], "optB88-vdW": [6.9, 9.0, 10.5], "HSE06-D3(BJ)": [7.0, 9.2, 10.6], "ωB97M-V": [6.7, 8.9, 10.3], "spread": [3.1, 2.5, 2.2]}}}, "fastest_reaction_by_r²SCAN+rVV10_at_250_C": {"equation": "N–H* + Ru(C₆H₆)(chd) → N–Ru(C₆H₆)(chd·H)*", "doubts": ["Some of these results are doubtful; see the notes after them."], "sort": "addition of the face's N–H to its chd ligand and its Ru", "lengths_at_its_top_Å": {"N–H, parting": 1.51, "H–C, forming": 2.35, "Ru–N, forming": 2.09}, "bader_charge_of_the_gas's_atoms_at_its_end_e": 0.52, "reaction_energy_eV": {"r²SCAN+rVV10": 0.01, "rev-vdW-DF2": 0.13, "optB88-vdW": -0.26, "HSE06-D3(BJ)": -0.07, "ωB97M-V": 0.07, "spread": "0.39 eV"}, "vibrations": "calculated", "log10_prefactor_per_second_at_250_C": 13.3, "notes_on_the_results": {"doubts": ["By r²SCAN+rVV10 at 250 °C its product mostly falls back, so its rate rests on the assumed further step, and would be higher if that is quicker.", "Another proposed path, which might be lower, came to nothing in DFT.", "A path with a saddle 0.10 eV lower was passed over, for its poorer product or its other stages."]}}, "other_reactions": [{"equation": "N–H* + Ru(C₆H₆)(chd) → N–Ru(chd)(C₆H₆·H)*", "doubts": ["Some of these results are doubtful; see the notes after them."], "r²SCAN+rVV10": {"reaction_energy_eV": 0.6}, "notes_on_the_results": {"doubts": ["At 250 °C its product mostly falls back.", "Its reaction energy is that of a lower form of the product, to which no way was calculated."]}}, {"equation": "Ru(C₆H₆)(chd) → Ru(C₆H₆)* + chd", "doubts": ["Some of these results are doubtful; see the notes after them."], "r²SCAN+rVV10": {"reaction_energy_with_the_by_product_in_the_gas_eV": 1.78}, "notes_on_the_results": {"doubts": ["Its top is a constrained structure, and no saddle."]}}]}}, "inhibitor_on_the_clean_surfaces": {"TiN(100)": {"cell": "1.16 nm², 104 atoms before the gas, 3×3 k-points and 540 eV", "whole_molecule": {"held_by": "2 bonds between its O and the face's Ti and 1 bond between its C and the face's Ti", "shortest_distances_Å": {"its O to the face's Ti": 1.99, "its C to the face's Ti": 2.27}, "its_most_stretched_bond": "C–O, by 14%", "bader_charge_of_the_bound_molecule_e": -1.17, "binding_energy_eV": {"r²SCAN+rVV10": -2.19, "rev-vdW-DF2": -1.7, "optB88-vdW": -1.95, "spread": "0.49 eV (22%)"}, "vibrations": "calculated", "desorption": {"log10_prefactor_per_second_at_250_C": 19.9, "log10_rate_constant_per_second": {"r²SCAN+rVV10": [-0.6, 2.7], "rev-vdW-DF2": [0.3, 4.1, 6.6], "optB88-vdW": [-2.6, 1.8, 4.7]}}}, "fastest_reaction_by_r²SCAN+rVV10_at_250_C": {"equation": "Hacac → acac* + H*, by O–H scission, with the H going to the face's N", "doubts": ["Some of these results are doubtful; see the notes after them."], "sort": "scission of its O–H bond at the face's N", "lengths_at_its_top_Å": {"O–H, parting": 1.14, "H–N, forming": 1.37}, "bader_charge_of_the_gas's_atoms_at_its_end_e": -0.5, "vibrations": "calculated", "log10_prefactor_per_second_at_250_C": 14.4, "notes_on_the_results": {"doubts": ["By r²SCAN+rVV10 at 250 °C its H could return within a second, so its rate holds only if that H is carried off."]}}, "other_reactions": [{"equation": "Hacac → C₅H₇O₂* + H*, by C–H scission, with the H going to the face's N", "notes_on_the_results": {"doubts": ["At 250 °C its product mostly falls back."]}}]}, "Si₃N₄": {"cell": "1.16 nm², 105 atoms before the gas, 1×1 k-points and 540 eV", "whole_molecule": {"held_by": "2 hydrogen bonds between its O and the face's H", "shortest_distances_Å": {"its O to the face's H": 2.11}, "bader_charge_of_the_bound_molecule_e": 0.0, "binding_energy_eV": {"r²SCAN+rVV10": -0.72, "rev-vdW-DF2": -0.67, "optB88-vdW": -0.85, "HSE06-D3(BJ)": -0.76, "ωB97M-V": -0.76, "spread": "0.18 eV (25%)"}, "vibrations": "calculated", "desorption": {"log10_prefactor_per_second_at_250_C": 17.4, "log10_rate_constant_per_second": {"r²SCAN+rVV10": [10.2, 11.6, 12.5], "rev-vdW-DF2": [10.8, 12.0, 12.9], "optB88-vdW": [8.6, 10.3, 11.4], "HSE06-D3(BJ)": [9.7, 11.2, 12.2], "ωB97M-V": [9.6, 11.1, 12.1], "spread": [2.2, 1.7, 1.5]}}}, "fastest_reaction_by_r²SCAN+rVV10_at_250_C": {"equation": "NH₂* + Hacac → acac* + NH₃ (one of its paths)", "doubts": ["Its top is the highest structure on the lowest way through all that DFT's search calculated, and may be no true saddle.", "Some of these results are doubtful; see the notes after them."], "sort": "condensation of its O–H with the face's N–H group", "lengths_at_its_top_Å": {"O–H, parting": 1.83, "H–N, forming": 1.02, "Si–O, forming": 1.73}, "reaction_energy_with_the_by_product_in_the_gas_eV": {"r²SCAN+rVV10": -0.43, "rev-vdW-DF2": -0.37, "optB88-vdW": -0.56, "HSE06-D3(BJ)": -0.5, "ωB97M-V": -0.58, "spread": "0.21 eV (49%)"}, "vibrations": "calculated", "log10_prefactor_per_second_at_250_C": 11.9, "notes_on_the_results": {"doubts": ["An approximate top stands in for its transition state, so its rate is rough."]}}, "other_reactions": [{"equation": "Hacac → acac* + H*, by O–H scission, opening one of the face's Si–N bonds", "notes_on_the_results": {"doubts": ["At 250 °C its product mostly falls back."]}}, {"equation": "NH₂* + Hacac → acac* + NH₃ (one of its paths)", "r²SCAN+rVV10": {"reaction_energy_with_the_by_product_in_the_gas_eV": -0.04, "the_same_with_the_product_settled_to_a_lower_form_which_the_rates_do_not_use_eV": -0.2}}]}}, "inhibitor_layers": {"TiN(100)": {"form": "a layer of C₅H₇O₂ from Hacac, held by O–Ti bonds (Hacac → C₅H₇O₂* + ½ H₂)", "doubts": ["Some of these results are doubtful; see the notes after them."], "molecules_in_the_cell": 6, "molecules_per_nm2": 3.4, "height_Å": 5.0, "bonds_to_the_face": {"O–Ti": {"for_each_molecule": 2.0, "mean_Å": 1.98}}, "share_of_the_face_hidden_from_above": 0.95, "widest_opening_from_above_Å": 0.7, "widest_opening_with_one_missing_Å": 2.2, "energy_of_adding_the_first_eV": {"r²SCAN+rVV10": -2.22, "rev-vdW-DF2": -1.87, "optB88-vdW": -2.12, "spread": "0.35 eV (16%)"}, "loss_by_H₂": {"equation": "C₅H₇O₂* + H₂ → Hacac + H*", "note": "In r²SCAN+rVV10 its top is crossed far faster than this, and the rate is set by the escape of what leaves.", "reaction_energy_with_the_by_product_adsorbed_eV": {"r²SCAN+rVV10": 0.97, "rev-vdW-DF2": 1.17, "optB88-vdW": 1.17, "spread": "0.20 eV (21%)"}, "reaction_energy_with_the_by_product_in_the_gas_eV": {"r²SCAN+rVV10": 2.23, "rev-vdW-DF2": 1.91, "optB88-vdW": 2.25, "spread": "0.34 eV (15%)"}, "vibrations": "calculated", "log10_rate_per_molecule_per_second": {"r²SCAN+rVV10": [-16.7, -11.6, -8.1], "rev-vdW-DF2": [-12.9, -9.2, -7.2], "optB88-vdW": [-16.9, -11.8, -8.3], "spread": [4.0, 2.6, 1.1]}}, "notes_on_the_results": {"doubts": ["The program warned of the cell with 3 molecules (density in vacuum).", "The program warned of the cell with 4 molecules (density in vacuum).", "The program warned of the cell with 5 molecules (density in vacuum).", "The program warned of the cell with 7 molecules (density in vacuum).", "The program warned of the layer with a hole (density in vacuum)."]}}, "Si₃N₄": {"form": "a layer of C₅H₇O₂ from Hacac, held by O–Si bonds, in place of some of the face's NH₂ (Hacac + NH₂* → C₅H₇O₂* + NH₃)", "molecules_in_the_cell": 4, "molecules_per_nm2": 3.4, "height_Å": 4.0, "bonds_to_the_face": {"O–Si": {"for_each_molecule": 1.0, "mean_Å": 1.68}}, "hydrogen_bonds": {"the face's N–H to its O": {"for_each_molecule": 1.0, "mean_Å": 2.02}}, "share_of_the_face_hidden_from_above": 0.93, "widest_opening_from_above_Å": 1.2, "widest_opening_with_one_missing_Å": 3.9, "face's_protons_left_in_the_cell": {"N–H": 7}, "energy_of_adding_the_first_eV": {"r²SCAN+rVV10": -0.43, "rev-vdW-DF2": -0.37, "optB88-vdW": -0.56, "HSE06-D3(BJ)": -0.5, "ωB97M-V": -0.58, "spread": "0.21 eV (49%)"}, "notes_on_the_results": {"doubts": ["By r²SCAN+rVV10 this form wouldn't be taken up in 100 s at 100 Pa and then stay for a second, between 100 and 300 °C, so the layer may not form."]}}}, "precursor_on_a_full_layer": {"TiN(100)": {"cell": "1.78 nm², with 244 atoms in the slab and its layer, 2×2 k-points and a cutoff of 540 eV", "whole_molecule": {"held_by": "no bond or hydrogen bond, going by distances", "shortest_distances_Å": {"its H to an inhibitor's H": 2.14}, "height_of_its_Ru_above_the_undisturbed_layer's_highest_heavy_atom_Å": 3.4, "bader_charge_of_the_bound_molecule_e": 0.0, "binding_energy_eV": {"r²SCAN+rVV10": -0.61, "rev-vdW-DF2": -0.53, "optB88-vdW": -0.76, "spread": "0.23 eV (38%)"}, "vibrations": "estimated", "desorption": {"log10_rate_constant_per_second": {"r²SCAN+rVV10": [11.9, "at once", "at once"], "rev-vdW-DF2": ["at once", "at once", "at once"], "optB88-vdW": [10.2, 11.7, 12.7]}}}}, "Si₃N₄": "It isn't given here, since this layer isn't shown to stay at any of these temperatures, by any of the methods."}, "precursor_on_a_layer_with_one_molecule_missing": {"TiN(100)": {"cell": "1.78 nm², with 230 atoms in the slab and its layer, 2×2 k-points and a cutoff of 540 eV", "whole_molecule": {"held_by": "no bond or hydrogen bond, going by distances", "shortest_distances_Å": {"its Ru to an inhibitor's H": 3.07}, "height_of_its_Ru_above_the_undisturbed_layer's_highest_heavy_atom_Å": 3.4, "bader_charge_of_the_bound_molecule_e": 0.0, "binding_energy_eV": {"r²SCAN+rVV10": -0.62, "rev-vdW-DF2": -0.52, "optB88-vdW": -0.75, "spread": "0.23 eV (37%)"}, "vibrations": "estimated", "desorption": {"log10_rate_constant_per_second": {"r²SCAN+rVV10": [11.9, "at once", "at once"], "rev-vdW-DF2": ["at once", "at once", "at once"], "optB88-vdW": [10.3, 11.8, 12.8]}}}}, "Si₃N₄": "It isn't given here, since this layer isn't shown to stay at any of these temperatures, by any of the methods."}, "comparison": {"about": "These are calculated steps on ideal slabs, and no forecast of whether or where a film grows, even where the methods agree. A rule that we built on such steps called 22 of 50 published cases of selective deposition rightly (44%), where always saying “no selectivity” gets 25. What follows comes from the same states as the rates above. The precursor's uptake is how often an empty site gains it for at least a second. Where the bound molecule stays that long, every collision is assumed to count, less any that a calculated saddle before that state turns back. Otherwise it's the collisions times the chance of its likeliest reaction that leaves its central atom there. It has a range where a product can fall back or carry that atom off, or where the whole molecule, if it ignored its neighbours, would fill most sites but leaves within a second, as the further step that uses that state up takes a second or no time. Where r²SCAN+rVV10 has a by-product leave within that second, its calculated exit is the further step, and gives no range. By our own criterion the inhibitor stays where a lone molecule takes the layer's form within 100 s at 100 Pa, and then can't return to the gas within a second. A form that loses an H to a metal, or an acidic one to a bare metallic nitride's N or a metal's adsorbed O (whose hop to the metal is assumed), stays instead unless it's over 0.2 eV uphill in free energy, with that H adsorbed or gone as H₂ at 0.1 Pa, and always where we lack the H's energy. The layer is then taken to be complete, unless heat removes one of its molecules, or takes one over the top of a scission on a metal (other than a β hydrogen's), within a second, which may only thin it, and the precursor then has no rate. Nor has it where a form that wouldn't last crosses such a top, or loses one of two fragments other than H, sooner than it returns to the gas. Otherwise, where no form stays the surface is taken to be clean, though a few molecules may still break there, and where only another form does, whose layer wasn't calculated, the precursor has no rate. A layer is full by our own cut-off on what a further molecule gains, and a missing molecule's site is as it was before the inhibitor came. Further bonds, cross-links and reactions of a molecule's leftover ligands are left out, and only a few sorts of loss were searched. A form that has given off a by-product is assumed not to return, though on a hydroxylated oxide it might, by taking a neighbouring OH's proton.", "the_inhibitor's_fate": {"TiN(100)": {"note": "These leave out its decomposition, which has no calculated rate.", "r²SCAN+rVV10": ["stays unless it decomposes", "stays unless it decomposes", "stays unless it decomposes"], "rev-vdW-DF2": ["stays unless it decomposes", "stays unless it decomposes", "stays unless it decomposes"], "optB88-vdW": ["stays unless it decomposes", "stays unless it decomposes", "stays unless it decomposes"]}, "Si₃N₄": {"r²SCAN+rVV10": ["reacts too slowly to stay", "reacts too slowly to stay", "reacts too slowly to stay"], "rev-vdW-DF2": ["reacts too slowly to stay", "reacts too slowly to stay", "reacts too slowly to stay"], "optB88-vdW": ["reacts too slowly to stay", "reacts too slowly to stay", "reacts too slowly to stay"], "HSE06-D3(BJ)": ["reacts too slowly to stay", "reacts too slowly to stay", "reacts too slowly to stay"], "ωB97M-V": ["reacts too slowly to stay", "reacts too slowly to stay", "reacts too slowly to stay"]}}, "log10_of_the_precursor's_uptake_on_TiN(100)_over_that_on_Si₃N₄": {"without the inhibitor": {"r²SCAN+rVV10": ["7.8 to 12.5", "6.2 to 12.8", "5.2 to 12.8"], "rev-vdW-DF2": ["5.6 to 11.4", "4.5 to 11.9", "3.7 to 11.1"], "optB88-vdW": ["4.9 to 10.3", "3.8 to 11.0", "3.2 to 10.6"], "spread": [2.9, 2.4, 2.2]}}, "at_250_C": {"the inhibitor": "By r²SCAN+rVV10, on TiN(100) the inhibitor stays unless it decomposes, and on Si₃N₄ it reacts too slowly to stay. On TiN(100) the layer's form lasts only if the H that it loses is carried off. On TiN(100) no rate is given for the layer's loss by heat. On Si₃N₄ the inhibitor would react in about 10^4.3 s, so a longer dose or a slightly lower barrier would leave some of it. On Si₃N₄ the inhibitor's own barrier is rough, as its top is no saddle.", "without the inhibitor": "By r²SCAN+rVV10, on TiN(100) the precursor is taken up by reacting (Ru(C₆H₆)(chd) → Ru(chd)* + C₆H₆*, and then C₆H₆ leaves to the gas), at about 10^-3 s⁻¹. On TiN(100) part of that reaction's way has no calculated top, so the rate may be too high. On TiN(100) that reaction may have an easier way than the one that is given, so the rate may be too low. On Si₃N₄ the precursor is taken up by reacting (N–H* + Ru(C₆H₆)(chd) → N–Ru(C₆H₆)(chd·H)*), at under 10^-10 s⁻¹, or at about 10^-9 s⁻¹ if that product, which can fall back, is used up at once. On Si₃N₄ that reaction may have an easier way than the one that is given, so the rate may be too low. Its calculated uptake is at least tenfold faster on TiN(100) by all 3 methods. It's under 10^-4 s⁻¹ on both by rev-vdW-DF2."}}, "run_times": {"about": "Measured hours of all the calculations that this pair draws on, most of which other records share. A card is a GPU.", "programs": ["dft", "dft", "PET-MAD-S 1.6.0", "dft-python", "simple-dftd3 1.7"], "r²SCAN+rVV10": {"core_hours": 2106.01, "card_hours": 1.85}, "rev-vdW-DF2": {"core_hours": 140.21}, "optB88-vdW": {"core_hours": 154.99}, "HSE06-D3(BJ)": {"core_hours": 1.19, "card_hours": 0.15}, "ωB97M-V": {"core_hours": 2.83, "card_hours": 0.28}, "searches, and other runs": {"core_hours": 823.78, "card_hours": 0.34}}}